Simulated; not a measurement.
{"material": "amorphous SiO₂/largely crystalline HfO₂ with an oxide layer of 75% Sc and 25% Gd", "family": "dipole layers between amorphous silica and largely crystalline hafnia", "design": {"dopant": "Sc", "codopant": "Gd", "share": 25}, "added_cations_1e14_per_cm2": {"Gd": 1.81, "Sc": 5.44}, "method": "Learned potentials made this structure. NEP89 quenched the two films, and PET-MAD relaxed them, and then, with every mass set to 25 u, melted the middle of the stack at 5000 K, held it at 3200 K for 4.5 ps, cooled it to 1400 K in 9 ps and then to 100 K, and relaxed it. r²SCAN in VASP at 420 eV (PAW, Γ point, dipole correction) then relaxed it for up to 12 steps, towards 0.12 eV/Å. Atoms tagged 0 stayed where the potentials put them, and those tagged 2 moved as one body. A threshold shift is the vacuum step of a blank, which is the same stack with a layer of HfO₂, less this stack's. The learned potential is poor for open 4f shells, so it melted Y in place of Gd, and only the DFT relaxation tells the two apart. There Gd is trivalent, with its 4f electrons held in the core, so their levels are left out of the gap. Our DFT code has no PAW file of Eu, Gd or Yb with 4f in the core, so VASP calculated these cells. The undoped ones are our DFT code's.", "check_against_measurements": "This method missed its check: for six elements, differences between mean shifts were 0.32 V off, where 0.25 was allowed and predicting no change gives 0.44. That supports a large change's direction, and not its size. The other quantities are unchecked. Measured with Gd alone, in other stacks: about −0.35 V from a cap of unknown dose, though +0.11 V without the gate's silicon overlayer (Caraveo-Frescas et al., Applied Physics Letters, 2012). Measured with Sc alone, in other stacks: −0.05 V for a whole film of its oxide, with fixed charge taken out (Adachi et al., ECS Transactions 11(4), 157, 2007).", "limits": "There is no silicon channel, gate metal or fixed charge, and the layer was put at the interface by hand. The potentials have no explicit long-range electrostatics. PET-MAD's energies favour large dipoles more than r²SCAN's do, so it probably exaggerates differences between layers. The slab's free faces can set its gap. The melt's height is fixed by an assumed volume for each oxide, which the added thickness mostly repeats.", "note": "This is one small glass. Its step scatters from glass to glass by 0.6 to 1.2 V, depending on the layer, so only the mean of many is a prediction. A state's shares are of its weight inside VASP's PAW spheres, and another division would give other shares.", "zero_of_the_shifts": "The blank only adds HfO₂ to HfO₂, which should shift nothing, yet its vacuum step lies 0.26 ± 0.05 V from that of the stack with no layer, for an unknown cause. So the zero of these shifts is unsure by about that much, and those from the blank were mostly more negative than the measured ones.", "threshold_shift_of_all_cells_V": {"mean": -0.302, "standard_error": 0.073, "cells": 128, "mean_from_the_stack_with_no_layer": -0.037}, "r2SCAN": {"vacuum_step_hafnia_less_silica_eV": -2.317, "slab_gap_eV": 3.075, "highest_filled_state_shares": {"O": 0.95, "Si": 0.01, "Hf": 0.0, "Gd": 0.0, "Sc": 0.05}, "lowest_empty_state_shares": {"O": 0.14, "Si": 0.0, "Hf": 0.84, "Gd": 0.0, "Sc": 0.02}, "threshold_shift_V": 1.318, "largest_force_left_eV_per_angstrom": 0.097, "dopants": {"Gd": {"effective_coordination_number": 4.95, "oxygen_bond_angstrom": 2.27, "share_of_its_oxygens_on_Si": 0.45, "share_of_its_oxygens_on_Hf": 0.55}, "Sc": {"effective_coordination_number": 4.8, "oxygen_bond_angstrom": 2.084, "share_of_its_oxygens_on_Si": 0.5, "share_of_its_oxygens_on_Hf": 0.5}}, "Si_O_Si_bridges": 40, "oxygens_on_one_Si": 16, "O_O_bonds": 0}, "structure_from_the_learned_potentials": {"cell_angstrom": [10.5, 10.5, 29.0], "elements": "O O Si Si Si Si O Si O O O Si O O O O O O O O Si Si Si Si O O O O O O O Si O O O O O O Si O Si O O O Si Si Si Si O O Si Si Si O O O Si O O O O O O Si Si Si O O O O O O Hf O O O Hf O Hf O O Hf Hf O Hf O O O O Hf O Hf Hf O O O O O O O O O O O O O O O O Hf O O Hf Hf O Hf O O O O Hf Hf Hf O Hf Hf Hf Hf O O O O O O Hf O O O O Hf Hf O O Hf Gd Sc O Sc O Sc O O Gd O Sc O O O O O O Sc O Sc", "tags": "01000011111001110101001001000010001001101101101111101111101100010011000011211122222122212221112211222121211111121222211212121221121122211211212111111111111111111111", "positions_angstrom": [[1.488, 1.186, 7.11], [5.631, 5.348, 12.319], [5.208, 3.607, 6.454], [2.001, 6.512, 8.675], [0.108, 1.765, 7.804], [2.524, 10.424, 6.884], [0.024, 6.286, 11.313], [8.833, 1.706, 15.879], [5.895, 1.416, 14.695], [7.896, 2.94, 15.383], [3.995, 8.454, 17.787], [10.142, 4.735, 8.104], [2.964, 9.984, 8.403], [1.371, 10.062, 10.619], [4.007, 9.426, 10.405], [10.121, 9.022, 16.656], [0.076, 7.246, 5.31], [9.658, 8.33, 19.42], [6.92, 10.474, 6.322], [8.267, 0.379, 15.084], [5.449, 0.636, 6.656], [6.545, 5.991, 6.596], [4.252, 4.808, 11.637], [3.738, 6.014, 6.319], [5.057, 3.62, 8.07], [6.583, 3.982, 10.3], [7.717, 6.801, 5.84], [5.443, 2.107, 5.977], [2.614, 6.814, 5.486], [1.752, 9.341, 5.952], [2.248, 7.426, 9.986], [5.653, 4.68, 9.134], [9.348, 0.839, 7.295], [1.266, 7.563, 7.679], [4.275, 0.578, 12.459], [9.539, 5.99, 7.284], [3.376, 6.123, 7.904], [3.828, 1.52, 10.031], [9.148, 5.911, 10.61], [9.103, 8.836, 6.425], [3.62, 1.752, 11.638], [0.288, 1.665, 9.443], [10.342, 3.314, 7.324], [6.474, 8.886, 10.724], [6.901, 4.423, 11.865], [9.23, 7.217, 6.24], [6.482, 2.916, 14.546], [6.645, 10.471, 14.826], [4.357, 5.157, 10.059], [9.236, 4.708, 9.46], [0.749, 1.044, 10.887], [4.172, 0.146, 9.281], [2.47, 8.848, 10.783], [6.942, 3.253, 13.006], [8.418, 7.203, 9.941], [2.552, 8.419, 12.303], [0.587, 8.875, 15.368], [7.96, 9.428, 8.52], [10.164, 1.296, 12.106], [8.985, 9.5, 11.102], [6.523, 4.466, 6.028], [3.907, 4.44, 5.891], [3.986, 0.092, 6.137], [7.934, 8.78, 10.072], [1.427, 7.761, 6.062], [8.323, 10.082, 7.093], [5.375, 3.903, 15.253], [3.022, 5.299, 12.518], [5.176, 6.732, 6.129], [1.083, 5.178, 8.715], [6.45, 5.825, 8.246], [5.37, 0.556, 8.276], [7.419, 2.048, 19.555], [2.295, 5.758, 20.11], [7.587, 4.298, 21.867], [9.438, 5.743, 19.931], [9.322, 9.938, 18.185], [1.224, 6.13, 17.858], [7.587, 8.079, 23.246], [0.592, 6.833, 21.665], [4.087, 4.304, 21.877], [5.838, 5.415, 22.151], [4.085, 8.082, 23.252], [2.821, 6.373, 15.009], [5.837, 0.171, 22.159], [0.587, 4.303, 21.876], [9.337, 1.534, 23.639], [2.415, 3.003, 19.922], [2.336, 1.538, 23.646], [4.087, 2.834, 23.27], [5.837, 1.536, 23.637], [0.582, 6.967, 19.589], [4.164, 7.774, 15.567], [2.476, 2.504, 14.38], [2.337, 9.231, 23.683], [2.337, 3.983, 23.69], [3.787, 0.662, 17.828], [0.783, 0.584, 17.972], [9.333, 3.979, 23.688], [0.59, 9.557, 21.867], [4.079, 1.585, 21.683], [10.373, 1.991, 15.37], [2.336, 6.788, 23.63], [8.609, 1.292, 17.454], [7.586, 1.581, 21.681], [9.23, 3.05, 19.682], [7.181, 3.422, 17.967], [7.55, 9.086, 18.204], [0.43, 7.301, 14.903], [5.661, 4.778, 17.352], [5.37, 6.387, 16.253], [4.075, 6.833, 21.666], [0.775, 5.571, 15.873], [0.589, 8.081, 23.251], [5.839, 9.226, 23.678], [2.337, 0.176, 22.164], [7.587, 9.553, 21.86], [5.902, 0.51, 19.646], [4.808, 8.204, 13.858], [4.085, 9.558, 21.867], [2.392, 9.807, 18.173], [0.587, 2.834, 23.271], [4.156, 1.919, 19.546], [9.338, 6.784, 23.618], [0.564, 1.926, 19.588], [9.337, 5.414, 22.15], [2.337, 5.421, 22.155], [3.93, 7.302, 19.577], [6.954, 9.837, 13.362], [5.84, 3.98, 23.689], [4.141, 3.278, 17.942], [2.378, 0.445, 20.013], [5.835, 6.786, 23.617], [0.589, 1.586, 21.684], [7.587, 2.832, 23.267], [2.13, 8.335, 19.552], [9.359, 0.518, 19.981], [9.336, 9.224, 23.676], [9.53, 5.05, 16.594], [8.811, 4.58, 18.331], [9.338, 0.17, 22.16], [5.796, 3.009, 20.111], [7.585, 6.827, 21.663], [2.501, 4.459, 18.483], [1.915, 2.054, 16.415], [5.667, 9.629, 18.075], [0.831, 4.61, 14.057], [7.661, 7.492, 19.528], [4.312, 5.655, 18.606], [9.064, 10.182, 12.9], [8.266, 5.242, 11.834], [4.238, 3.206, 11.996], [1.377, 6.701, 12.851], [0.122, 9.664, 14.047], [3.349, 4.418, 14.497], [5.727, 8.074, 19.745], [2.097, 9.214, 16.036], [2.379, 4.251, 16.337], [7.212, 5.888, 18.4], [5.888, 9.647, 16.003], [1.939, 1.96, 11.672], [5.23, 9.283, 12.258], [0.809, 3.255, 18.046], [0.753, 2.674, 13.492]]}, "structure_after_r2SCAN": {"cell_angstrom": [10.5, 10.5, 29.0], "elements": "O O Si Si Si Si O Si O O O Si O O O O O O O O Si Si Si Si O O O O O O O Si O O O O O O Si O Si O O O Si Si Si Si O O Si Si Si O O O Si O O O O O O Si Si Si O O O O O O Hf O O O Hf O Hf O O Hf Hf O Hf O O O O Hf O Hf Hf O O O O O O O O O O O O O O O O Hf O O Hf Hf O Hf O O O O Hf Hf Hf O Hf Hf Hf Hf O O O O O O Hf O O O O Hf Hf O O Hf Gd Sc O Sc O Sc O O Gd O Sc O O O O O O Sc O Sc", "tags": "01000011111001110101001001000010001001101101101111101111101100010011000011211122222122212221112211222121211111121222211212121221121122211211212111111111111111111111", "positions_angstrom": [[1.488, 1.186, 7.11], [5.659, 5.303, 12.336], [5.208, 3.607, 6.454], [2.001, 6.512, 8.675], [0.108, 1.765, 7.804], [2.524, 10.424, 6.884], [0.032, 6.288, 11.223], [9.02, 1.668, 15.745], [6.046, 1.403, 14.677], [8.102, 2.907, 15.228], [4.179, 8.416, 17.615], [10.142, 4.735, 8.104], [2.964, 9.984, 8.403], [1.418, 10.06, 10.631], [4.056, 9.415, 10.37], [10.249, 9.097, 16.455], [0.076, 7.246, 5.31], [9.914, 8.314, 19.218], [6.92, 10.474, 6.322], [8.414, 0.347, 14.964], [5.449, 0.636, 6.656], [6.545, 5.991, 6.596], [4.292, 4.797, 11.603], [3.738, 6.014, 6.319], [5.057, 3.62, 8.07], [6.587, 3.969, 10.282], [7.717, 6.801, 5.84], [5.443, 2.107, 5.977], [2.614, 6.814, 5.486], [1.752, 9.341, 5.952], [2.258, 7.42, 10.0], [5.653, 4.68, 9.134], [9.348, 0.839, 7.295], [1.266, 7.563, 7.679], [4.305, 0.57, 12.472], [9.539, 5.99, 7.284], [3.376, 6.123, 7.904], [3.86, 1.516, 10.044], [9.144, 5.903, 10.56], [9.103, 8.836, 6.425], [3.655, 1.742, 11.649], [0.31, 1.661, 9.433], [10.342, 3.314, 7.324], [6.516, 8.841, 10.695], [6.936, 4.408, 11.83], [9.23, 7.217, 6.24], [6.651, 2.887, 14.467], [6.786, 10.452, 14.72], [4.378, 5.188, 10.048], [9.227, 4.674, 9.449], [0.784, 1.04, 10.861], [4.172, 0.146, 9.281], [2.529, 8.854, 10.769], [7.019, 3.191, 12.909], [8.42, 7.176, 9.87], [2.701, 8.438, 12.289], [0.765, 8.911, 15.217], [7.96, 9.428, 8.52], [10.188, 1.314, 12.058], [9.052, 9.456, 11.026], [6.523, 4.466, 6.028], [3.907, 4.44, 5.891], [3.986, 0.092, 6.137], [7.964, 8.751, 10.029], [1.427, 7.761, 6.062], [8.323, 10.082, 7.093], [5.577, 3.895, 15.175], [3.061, 5.304, 12.457], [5.176, 6.732, 6.129], [1.083, 5.178, 8.715], [6.45, 5.825, 8.246], [5.37, 0.556, 8.276], [7.664, 2.035, 19.355], [2.538, 5.741, 19.92], [7.847, 4.298, 21.654], [9.698, 5.732, 19.751], [9.549, 9.932, 18.041], [1.473, 6.116, 17.704], [7.848, 8.079, 23.033], [0.852, 6.833, 21.452], [4.347, 4.304, 21.664], [6.098, 5.415, 21.938], [4.345, 8.082, 23.039], [3.035, 6.346, 14.968], [6.098, 0.171, 21.946], [0.847, 4.303, 21.664], [9.597, 1.534, 23.426], [2.655, 2.976, 19.723], [2.596, 1.538, 23.434], [4.347, 2.834, 23.057], [6.097, 1.536, 23.424], [0.829, 6.954, 19.402], [4.42, 7.716, 15.461], [2.624, 2.533, 14.213], [2.597, 9.231, 23.47], [2.597, 3.983, 23.477], [4.035, 0.622, 17.664], [0.993, 0.557, 17.857], [9.594, 3.979, 23.475], [0.85, 9.557, 21.654], [4.34, 1.585, 21.471], [10.559, 1.937, 15.259], [2.596, 6.788, 23.417], [8.794, 1.271, 17.326], [7.846, 1.581, 21.468], [9.452, 3.035, 19.522], [7.435, 3.408, 17.781], [7.776, 9.096, 18.056], [0.65, 7.31, 14.859], [5.907, 4.752, 17.213], [5.646, 6.362, 16.129], [4.335, 6.833, 21.453], [0.983, 5.557, 15.753], [0.849, 8.081, 23.038], [6.099, 9.226, 23.465], [2.597, 0.176, 21.951], [7.847, 9.553, 21.647], [6.134, 0.504, 19.498], [5.02, 8.079, 13.74], [4.346, 9.558, 21.654], [2.615, 9.796, 18.02], [0.847, 2.834, 23.058], [4.399, 1.906, 19.352], [9.598, 6.784, 23.406], [0.777, 1.932, 19.405], [9.597, 5.414, 21.938], [2.597, 5.421, 21.942], [4.143, 7.266, 19.372], [7.036, 9.872, 13.236], [6.1, 3.98, 23.476], [4.353, 3.242, 17.749], [2.655, 0.42, 19.832], [6.095, 6.786, 23.404], [0.849, 1.586, 21.471], [7.847, 2.832, 23.054], [2.357, 8.315, 19.382], [9.599, 0.518, 19.817], [9.596, 9.224, 23.464], [9.723, 5.081, 16.456], [9.048, 4.566, 18.174], [9.599, 0.17, 21.947], [6.036, 3.008, 19.883], [7.846, 6.827, 21.45], [2.735, 4.426, 18.301], [2.196, 1.978, 16.245], [5.879, 9.599, 17.944], [0.916, 4.629, 13.963], [7.906, 7.486, 19.342], [4.54, 5.613, 18.436], [9.142, 10.162, 12.806], [8.269, 5.271, 11.804], [4.278, 3.202, 11.979], [1.421, 6.729, 12.742], [0.282, 9.613, 13.856], [3.561, 4.431, 14.376], [5.935, 8.05, 19.537], [2.243, 9.313, 15.908], [2.568, 4.21, 16.193], [7.447, 5.853, 18.265], [6.047, 9.578, 15.864], [1.978, 1.951, 11.641], [5.276, 9.259, 12.194], [1.003, 3.262, 17.9], [0.843, 2.701, 13.404]]}, "run_times": ["melt and quench of 2 cells with the learned potential PET-MAD, 64 runs (164 atoms): 2,049 to 6,253 s each on 4 vCPUs (AMD EPYC, Intel Xeon).", "r²SCAN relaxation in VASP, 128 runs (164 atoms): 1,185 to 4,456 s each on 16 vCPUs (AMD EPYC, Intel Xeon).", "HSE06 single point in VASP, 4 runs (164 atoms): 1,251 to 1,996 s each on 16 vCPUs (AMD EPYC, Intel Xeon)."]}